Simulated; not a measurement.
{"formula": "Mg2Sn9O13", "space_group": "C2/m", "property": "relaxed structure and formation energy", "method": {"name": "r²SCAN", "program": "dft", "known_error": "On oxides and halides in our tests, it missed measured formation enthalpies by 0.07 eV per atom and volumes by 1% on average. Its competing phases and elements may have used any of our builds. Put on one zero, their energies agreed within 0.13 meV per atom in nine of ten, but about one magnetic run in fifty ended in another state."}, "notes": ["A learned potential took the relaxation's first steps, and DFT finished it. No distortion of lower symmetry was looked for, except any that an order of spins or orbitals brings, so the crystal may be unstable against one.", "The values with spin–orbit coupling rest on a further run, with no atom moved. All the others leave it out.", "The hull is built from a list of measured and predicted phases of these elements, in the same method. Most of those were relaxed by a learned potential and then loosely by DFT, which in a few left the potential's cell as it was.", "The states at the Fermi level are averaged over about 0.1 eV.", "A label such as Sn1 counts that element's sites, in the structure's order.", "The formation energy is relative to hcp Mg, grey Sn and O₂ molecules."], "values": {"formation_energy_eV_per_atom": -1.664, "energy_above_hull_meV_per_atom": 120, "cohesive_energy_eV_per_atom": 4.57, "band_gap_eV": 0.0, "states_at_fermi_level_per_eV_per_atom": 0.04, "unenhanced_sommerfeld_coefficient_mJ_per_K2_per_mol_of_atoms": 0.1, "density_g_per_cm3": 6.05, "volume_Å3_per_atom": 15.14, "magnetic_order": "none", "formation_energy_with_spin_orbit_eV_per_atom": -1.656, "band_gap_with_spin_orbit_eV": 0.0, "states_at_fermi_level_with_spin_orbit_per_eV_per_atom": 0.04, "dimensions_of_bonding": 3, "is_polar": false, "nearest_neighbours_Å": {"Sn–O": 1.98, "Mg–O": 2.03}, "neighbours": {"Mg": "6 O at 2.03 to 2.15 Å [MgO₆ octahedron, angles 81 to 99°]", "Sn1 and Sn5": "6 O at 1.98 to 2.18 Å [SnO₆ octahedron, angles 81 to 100°]", "Sn2": "3 O (1 at 2.16, 1 at 2.18 and 1 at 2.81 Å, the nearest two 87° apart) [SnO₃, flat, with angles of 87, 112 and 160°; 2 more O at 3.17 Å]", "Sn3": "5 O (3 at 2.06 to 2.20 and 2 at 2.90 to 2.93 Å) [SnO₃ trigonal pyramid]", "Sn4": "2 O at 2.06 and 2.16 Å (99° apart)", "O1": "2 Sn at 1.98 Å (180° apart)", "O2": "1 Mg at 2.03 Å and 3 Sn (2 at 2.05 and 1 at 2.81 Å)", "O3": "3 Sn (1 at 2.06 and 2 at 2.20 Å) and 1 Mg at 2.15 Å", "O4": "4 Sn (2 at 2.13, 1 at 2.16 and 1 at 2.93 Å)", "O5 and O7": "2 Sn at 2.06 to 2.18 Å and 2 Mg at 2.12 to 2.14 Å", "O6": "4 Sn (2 at 2.07, 1 at 2.16 and 1 at 2.90 Å)"}, "shortest_distances_of_other_pairs_Å": {"Mg–Mg": 3.15, "Sn–Sn": 3.15, "Mg–Sn": 3.17}, "lowest_mixture_of_other_formulas": [{"formula": "SnO2", "space_group": "P4_2/mnm", "share_of_atoms": 0.562, "formation_energy_eV_per_atom": -1.869, "structure_is_from": "the Materials Project"}, {"formula": "Mg2SnO4", "space_group": "P4_122", "share_of_atoms": 0.292, "formation_energy_eV_per_atom": -2.511, "structure_is_from": "Alexandria"}, {"formula": "Sn", "share_of_atoms": 0.146}], "energy_above_that_mixture_meV_per_atom": 120}, "structure": {"cell": {"a": 15.89, "b": 3.153, "c": 16.152, "beta": 116.1}, "sites": [["Mg", "4i", 0.0802, 0, 0.2672], ["Sn", "2a", 0, 0, 0], ["Sn", "4i", 0.1928, 0, 0.5773], ["Sn", "4i", 0.3022, 0, 0.8226], ["Sn", "4i", 0.3599, 0, 0.1112], ["Sn", "4i", 0.4809, 0, 0.3702], ["O", "2d", 0, 0.5, 0.5], ["O", "4i", 0.0702, 0, 0.3879], ["O", "4i", 0.0902, 0, 0.1386], ["O", "4i", 0.1189, 0, 0.6621], ["O", "4i", 0.3223, 0, 0.7048], ["O", "4i", 0.4253, 0, 0.0187], ["O", "4i", 0.4791, 0, 0.2347]], "relaxed_in": "r²SCAN", "before_relaxation": {"source": "a calculated one from the Alexandria database", "space_group": "C2/m", "cell": {"a": 15.981, "b": 3.214, "c": 16.297, "beta": 117.32}, "sites": [["Mg", "4i", 0.0781, 0, 0.2653], ["Sn", "2a", 0, 0, 0], ["Sn", "4i", 0.1896, 0, 0.5744], ["Sn", "4i", 0.2999, 0, 0.8207], ["Sn", "4i", 0.3508, 0, 0.1022], ["Sn", "4i", 0.4793, 0, 0.3676], ["O", "2d", 0, 0.5, 0.5], ["O", "4i", 0.0704, 0, 0.3882], ["O", "4i", 0.0911, 0, 0.1406], ["O", "4i", 0.1214, 0, 0.6642], ["O", "4i", 0.3225, 0, 0.7029], ["O", "4i", 0.4227, 0, 0.0153], ["O", "4i", 0.4748, 0, 0.2319]]}}, "notes_on_the_results": {"notes": ["Through its 6 O, Mg shares edges with 2 Mg and 4 Sn, and corners with 6 Sn. Through its 2 to 6 O, each Sn shares edges with 0 to 2 Mg and 0 to 6 Sn, and corners with 0 to 3 Mg and 4 to 8 Sn (Sn–O–Sn 91 to 180°).", "No moments survive from a start with parallel spins."]}, "run_times": {"relaxation_and_ground_state": ["The learned potential PET-MAD, first guess at the structure, which DFT may not use (24 atoms): 16 s on 4 vCPUs (AMD EPYC).", "r²SCAN single point, 3 runs (24 atoms): from 11 s (40 k-points, spin-polarised) to 25 s (324 k-points) on 16 vCPUs (AMD EPYC), summing to 50 s.", "r²SCAN single point (24 atoms, 60 k-points, light settings): 18 s on 4 vCPUs (AMD EPYC).", "r²SCAN relaxation, 2 runs (24 atoms, 8 steps): 36 s (144 k-points) and 77 s (324 k-points) on 16 vCPUs (AMD EPYC).", "r²SCAN single point with band energies (24 atoms, 225 k-points, bands at 191 k-points): 41 s on 16 vCPUs (AMD EPYC).", "r²SCAN single point with density of states (24 atoms, 80 k-points, 640-point k-mesh for the density of states): 29 s on 16 vCPUs (AMD EPYC).", "r²SCAN+SOC single point with density of states (24 atoms, 80 k-points, 640-point k-mesh for the density of states): 1.9 min on 16 vCPUs (AMD EPYC).", "Together these used 94 vCPU-minutes."]}}